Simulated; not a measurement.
{"formula": "SiO2", "space_group": "Pmma", "property": "band gap", "method": {"name": "HSE06, without phonons or spin–orbit coupling, but for the values that name the coupling", "program": "dft"}, "caution": "The crystal's structure or ground state is in some doubt; see the notes after the results.", "values": {"band_gap_eV": 7.2, "gap_type": "direct", "valence_top_at": "Γ", "conduction_bottom_at": "Γ", "least_direct_gap_eV": 7.2, "band_gap_with_spin_orbit_eV": 7.2}, "measured": ["Measured on SiO2 (phase not stated): band gap 9.0 eV (300 K).", "Measured on SiO2 (amorphous, fused silica): band gap 9.0 eV (298 K).", "Measured on SiO2 (quartz, P3121): band gap 9.0 eV (approximate).", "Measured on SiO2 (P42/mnm): optical gap 8.75 eV (single crystal, 290 K, optical absorption threshold)."], "structure": {"cell": {"a": 5.239, "b": 7.427, "c": 8.13}, "sites": [["Si", "2e", 0.25, 0, 0.1132], ["Si", "4k", 0.25, 0.288, 0.3953], ["O", "2a", 0, 0, 0], ["O", "2f", 0.25, 0.5, 0.3536], ["O", "4h", 0, 0.2355, 0.5], ["O", "4k", 0.25, 0.1788, 0.2253]], "relaxed_in": "r²SCAN", "starting_structure": "a calculated one from the Alexandria database"}, "ground_state": {"method": "r²SCAN", "program": "dft", "energy_above_hull_meV_per_atom": 20, "band_gap_eV": 6.17, "magnetic_order": "none"}, "notes_on_the_results": {"notes": ["Spin–orbit coupling doesn't change the gap in r²SCAN on this structure, and so is taken not to change HSE06's.", "The remaining notes are on the crystal's structure and ground state.", "The crystal lies 20 meV per atom above another structure of this formula, a measured one (COD 9005017) in space group P3_221."], "on_the_method": {"known_error": "In our tests on 19 crystals other than halides to which it gave over 6 eV, HSE06 missed the measured gap, mostly an edge of absorption, by 0.65 eV on average, and was usually too narrow."}}, "run_times": {"this_property": ["HSE06 single point with band energies (18 atoms, 16 k-points, bands at 2 k-points): 18 s on 16 vCPUs (Intel Xeon).", "r²SCAN+SOC single point with band energies (18 atoms, 45 k-points, with a search for the band edges over many further k-points): 11 s on 16 vCPUs (Intel Xeon).", "Together these used 7.7 vCPU-minutes.", "Of these, the runs added for a study of the band edges with spin–orbit coupling (methods run: r²SCAN+SOC) used 2.9 vCPU-minutes.", "A calculation may also rest on runs that weren't added for it."]}}